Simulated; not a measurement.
{"formula": "Li2IrO3", "space_group": "C2/m", "property": "relaxed structure and ground state", "method": {"name": "HSEsol", "program": "dft", "in_general": "The crystal is relaxed with density functional theory in a plane-wave PAW code, using HSEsol, a hybrid of PBEsol with a quarter of exact exchange at short range, with spin. DFT starts from a learned potential's guess (PET-MAD or PET-OMat) where that lies near the starting structure, and from the starting structure too where the guess goes far. A few collinear magnetic orders are tried wherever a moment survives, and the relaxation keeps the starting symmetry unless such an order lowers it. All this is at 0 K, for perfectly ordered crystals, without zero-point energy, spin–orbit coupling, a Hubbard U or long-range dispersion forces. Here r²SCAN relaxes each crystal first and searches its magnetic orders. HSEsol then relaxes it again on a coarser k-mesh, and its energy is corrected to the usual mesh by the change that r²SCAN shows between the two. In HSE06, where we tested it, that leaves an error of about 2 meV per atom in an insulator, and up to 20 in a metal. Where both functionals give a crystal no moments and a gap of over 0.15 eV, and r²SCAN shows that the coarser mesh displaces its structure, that is corrected in the same way.", "caveats": ["HSEsol keeps HSE06's screening length, which HSE06's authors chose partly by its agreement with 13 solids' measured band gaps, and this crystal may have been among them."]}, "structure": {"cell": {"a": 5.042, "b": 8.771, "c": 5.055, "beta": 109.21}, "sites": [["Li", "2a", 0, 0, 0], ["Li", "2d", 0, 0.5, 0.5], ["Li", "4g", 0, 0.3431, 0], ["Ir", "4h", 0, 0.1692, 0.5], ["O", "4i", 0.2333, 0, 0.7322], ["O", "8j", 0.2516, 0.1718, 0.2651]], "relaxed_in": "HSEsol", "starting_structure": "a calculated one from the Open Quantum Materials Database", "before_relaxation": {"space_group": "C2/m", "cell": {"a": 5.083, "b": 8.891, "c": 5.096, "beta": 109.39}, "sites": [["Li", "2a", 0, 0, 0], ["Li", "2d", 0, 0.5, 0.5], ["Li", "4g", 0, 0.3411, 0], ["Ir", "4h", 0, 0.1682, 0.5], ["O", "4i", 0.2366, 0, 0.7368], ["O", "8j", 0.2483, 0.1704, 0.2579]]}}, "values": {"volume_Å3_per_atom": 8.8, "density_g_per_cm3": 8.0, "formation_energy_eV_per_atom": -1.479, "band_gap_eV": 1.21, "least_direct_gap_eV": 1.21, "magnetic_order": "antiferromagnetic", "net_spin_moment_μB_per_formula_unit": 0.0, "largest_atomic_spin_moment_μB": 0.57}, "notes_on_the_results": {"notes": ["Relaxed Li₂IrO₃: space group C2/m, 12 atoms in the primitive cell, 8.80 Å³ per atom, 8.00 g/cm³", "Neighbours: Li1 has 6 O (2 at 2.06 and 4 at 2.13 Å) [LiO₆ octahedron, angles 86 to 94°]. Li2 has 6 O (2 at 2.06 and 4 at 2.07 Å) [LiO₆ octahedron, angles 86 to 94°]. Li3 has 6 O (2 at 2.08, 2 at 2.12 and 2 at 2.13 Å) [LiO₆ octahedron, angles 85 to 97°]. Ir has 6 O (2 at 1.99, 2 at 2.00 and 2 at 2.01 Å) [IrO₆ octahedron, angles 85 to 92°]. O1 has 2 Ir at 2.01 Å and 4 Li (2 at 2.06 and 2 at 2.08 Å). O2 has 2 Ir at 1.99 and 2.00 Å and 4 Li (1 at 2.07, 1 at 2.12 and 2 at 2.13 Å). The shortest Li–Li distance is 2.75 Å, Ir–Ir 2.89 Å and Li–Ir 2.90 Å.", "Formation energy: −1.479 eV per atom, from bcc Li (space group Im-3m), fcc Ir (space group Fm-3m) and O₂ molecules.", "Magnetism: antiferromagnetic, with no net moment. Spins are opposed in half of the Ir–Ir pairs at 2.89 Å and in none at 2.97 Å. The spins form (110) layers 1.4 to 2.8 Å apart, two up and two down. The moments within atomic spheres, whose radii are about 0.4 of each atom's shortest bond and so grow with it, are Ir ±0.57 and ±0.46; O1 ±0.07 and ±0.04; O2 ±0.16 and ±0.07 μB. r²SCAN searched the magnetic orders from 13 collinear starts, and its best with opposed spins was then relaxed in HSEsol, as were parallel spins. In HSEsol it lies 23 meV per Ir below them. In r²SCAN itself, the best order with opposed spins lies 10.1 meV per Ir below parallel spins. The parallel state has little or no gap there.", "This state strains the crystal by up to 2.3% and shifts atoms by up to 0.08 Å, which is averaged out in the structure above. Before that averaging, half of Ir has 6 O at 1.98 to 2.05 Å and half has 6 O at 1.96 to 2.03 Å.", "r²SCAN had relaxed the crystal to 8.99 Å³ per atom.", "Band gap (HSEsol): 1.21 eV, direct. That is in the zone of the magnetic cell, which is twice as large as the crystal's primitive cell and folds its bands. On this structure r²SCAN's gap is 0.21 eV, and its least direct gap is 0.22 eV."]}, "run_times": {"this_calculation": ["r²SCAN single point, 5 runs (12 atoms): from 8 s (192 k-points, light settings) to 12 s (192 k-points, spin-polarised, light settings) on 4 vCPUs, summing to 46 s.", "r²SCAN single point, 19 runs (spin-polarised): from 7 s (24 atoms, 96 k-points, light settings) to 30 s (12 atoms, 448 k-points) on 16 vCPUs, summing to 4.6 min.", "r²SCAN relaxation, 6 runs: from 9 s (12 atoms, 360 k-points, 6 steps) to 98 s (24 atoms, 192 k-points, spin-polarised, 13 steps) on 16 vCPUs, summing to 4.7 min.", "r²SCAN single point (12 atoms, 192 k-points, spin-polarised, light settings): 84 s on 4 vCPUs (AMD EPYC).", "HSEsol single point, 5 runs (spin-polarised): from 91 s (12 atoms, 80 k-points) to 7.7 min (24 atoms, 40 k-points) on 16 vCPUs, summing to 21 min.", "PBEsol+U single point, 9 runs (spin-polarised): from 9 s (12 atoms, 3×3×3 k-mesh) to 23 s (24 atoms, 18 k-points) on 4 vCPUs (Intel Xeon), summing to 2.3 min.", "PBEsol+U search for the lowest filling of the orbitals, 2 runs (spin-polarised, light settings): 1.8 min (12 atoms, 3×3×3 k-mesh) and 4.0 min (24 atoms, 18 k-points) on 4 vCPUs (Intel Xeon).", "HSEsol relaxation, 2 runs (spin-polarised): 4.2 min (12 atoms, 80 k-points, 7 steps) and 1.7 h (24 atoms, 40 k-points, 9 steps) on 16 vCPUs.", "r²SCAN single point with band energies, 2 runs (24 atoms, 216 k-points, spin-polarised): 41 s (bands at 31 k-points) and 89 s (bands at 348 k-points) on 16 vCPUs (AMD EPYC).", "HSEsol single point with band energies (24 atoms, 32 k-points, bands at 6 k-points, spin-polarised): 4.1 min on 16 vCPUs (AMD EPYC).", "Together these used 38 vCPU-hours."]}}